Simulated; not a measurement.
{"formula": "Ca5Y7Al16Cr2Si2O48", "space_group": "P1", "property": "refractive index and optical absorption", "method": {"name": "r²SCAN+U by independent particles, moved to HSE06's gap, without excitons, local fields, phonons or spin–orbit coupling", "program": "dft", "known_error": "We have no test on magnets, and in our tests on 54 other crystals with direct gaps over 1.2 eV, it missed the refractive index measured below the gap by 3% on average."}, "notes": ["HSE06 can hold up moments and open a false gap in a compound that is really a metal, as many with one d electron or a mixed valence are.", "The onsets share the error of HSE06's gap. In our tests on 44 magnetic insulators of 3d metals, HSE06 missed the measured gap, mostly an edge of absorption, by 0.7 eV on average, and was usually too wide.", "Coordinates of k are in the reciprocal axes of the conventional cell.", "The remaining notes are on the crystal's structure and ground state.", "r²SCAN+U can choose the wrong magnetic order, or give one to a crystal that really has none."], "caution": "Some of these results are doubtful; see the notes after them.", "values": {"refractive_index_at_long_wavelengths": 1.92, "electronic_permittivity": 3.67, "refractive_index_at_589_nm": 1.99, "refractive_index_at_589_nm_by_polarisation": {"at 44° from c": 1.81, "at 48° from a": 2.01, "at 40° from b": 2.14}, "birefringence_at_long_wavelengths": 0.061, "birefringence_at_589_nm": 0.331, "abbe_number": null, "onset_of_direct_absorption_at_1_per_μm_eV": 1.66, "onset_above_band_gap_eV": 0.02, "onset_of_direct_absorption_at_10_per_μm_eV": 1.67, "direct_absorption_at_589_nm_per_μm": 1.7, "efficiency_of_an_ideal_solar_cell_0.5_μm_thick_by_direct_absorption_percent": 25.1}, "structure": {"cell": {"a": 10.391, "b": 10.394, "c": 10.425, "alpha": 109.4, "beta": 109.49, "gamma": 109.46}, "sites": [["Ca", "1a", 0, 0, 0], ["Ca", "1a", 0.003, 0.3866, 0.1351], ["Ca", "1a", 0.1223, 0.7496, 0.1284], ["Ca", "1a", 0.129, 0.2592, 0.6297], ["Ca", "1a", 0.2449, 0.8786, 0.8772], ["Y", "1a", 0.2476, 0.7617, 0.5067], ["Y", "1a", 0.4983, 0.506, 0.0016], ["Y", "1a", 0.5001, 0.3777, 0.6276], ["Y", "1a", 0.6208, 0.0071, 0.8813], ["Y", "1a", 0.6323, 0.5144, 0.3804], ["Y", "1a", 0.7531, 0.8861, 0.3801], ["Y", "1a", 0.7518, 0.2598, 0.5036], ["Al", "1a", 0.0005, 0.8766, 0.6293], ["Al", "1a", 0.0018, 0.5079, 0.505], ["Al", "1a", 0.1264, 0.0075, 0.3843], ["Al", "1a", 0.1338, 0.5141, 0.8854], ["Al", "1a", 0.2567, 0.2582, 0.0068], ["Al", "1a", 0.3744, 0.6398, 0.7558], ["Al", "1a", 0.3749, 0.1338, 0.7552], ["Al", "1a", 0.378, 0.6323, 0.2542], ["Al", "1a", 0.5007, 0.0049, 0.5058], ["Al", "1a", 0.5041, 0.8826, 0.1275], ["Al", "1a", 0.6229, 0.7547, 0.6271], ["Al", "1a", 0.6294, 0.2602, 0.1298], ["Al", "1a", 0.7531, 0.3871, 0.8812], ["Al", "1a", 0.8757, 0.6307, 0.7532], ["Al", "1a", 0.8796, 0.1352, 0.2626], ["Al", "1a", 0.8819, 0.6315, 0.2528], ["Cr", "1a", 0.3673, 0.1208, 0.2474], ["Cr", "1a", 0.8831, 0.1379, 0.7622], ["Si", "1a", 0.2506, 0.3838, 0.3813], ["Si", "1a", 0.7506, 0.7582, 0.0025], ["O", "1a", 0.0555, 0.2127, 0.9461], ["O", "1a", 0.0673, 0.6445, 0.8686], ["O", "1a", 0.07, 0.2396, 0.2552], ["O", "1a", 0.0758, 0.8132, 0.3381], ["O", "1a", 0.181, 0.0196, 0.2401], ["O", "1a", 0.1863, 0.5478, 0.0764], ["O", "1a", 0.1947, 0.9353, 0.6696], ["O", "1a", 0.197, 0.6494, 0.6518], ["O", "1a", 0.2566, 0.1125, 0.054], ["O", "1a", 0.2676, 0.5274, 0.3442], ["O", "1a", 0.2827, 0.5189, 0.8357], ["O", "1a", 0.2835, 0.1553, 0.5747], ["O", "1a", 0.298, 0.2524, 0.8564], ["O", "1a", 0.3013, 0.4401, 0.5667], ["O", "1a", 0.3625, 0.8088, 0.3602], ["O", "1a", 0.3645, 0.9393, 0.1437], ["O", "1a", 0.3826, 0.3311, 0.3684], ["O", "1a", 0.4009, 0.4531, 0.1589], ["O", "1a", 0.4607, 0.0181, 0.6592], ["O", "1a", 0.4613, 0.8352, 0.9357], ["O", "1a", 0.4768, 0.7547, 0.6762], ["O", "1a", 0.4818, 0.1219, 0.935], ["O", "1a", 0.4959, 0.1519, 0.456], ["O", "1a", 0.4998, 0.7325, 0.174], ["O", "1a", 0.5571, 0.338, 0.8361], ["O", "1a", 0.5662, 0.6258, 0.8598], ["O", "1a", 0.5723, 0.2537, 0.2743], ["O", "1a", 0.5798, 0.7164, 0.4352], ["O", "1a", 0.6693, 0.6067, 0.6313], ["O", "1a", 0.6798, 0.4566, 0.175], ["O", "1a", 0.6962, 0.0364, 0.2775], ["O", "1a", 0.6997, 0.054, 0.5571], ["O", "1a", 0.755, 0.4279, 0.7296], ["O", "1a", 0.7592, 0.7167, 0.144], ["O", "1a", 0.7732, 0.9559, 0.7702], ["O", "1a", 0.776, 0.2062, 0.1379], ["O", "1a", 0.7905, 0.941, 0.0563], ["O", "1a", 0.7922, 0.2274, 0.8651], ["O", "1a", 0.8528, 0.5127, 0.5507], ["O", "1a", 0.8555, 0.7343, 0.4293], ["O", "1a", 0.8755, 0.74, 0.9475], ["O", "1a", 0.8922, 0.5307, 0.074], ["O", "1a", 0.9511, 0.0298, 0.6424], ["O", "1a", 0.9544, 0.3126, 0.4552], ["O", "1a", 0.9705, 0.0458, 0.3718], ["O", "1a", 0.9738, 0.3121, 0.7432], ["O", "1a", 0.9813, 0.8234, 0.7663], ["O", "1a", 0.9954, 0.5552, 0.3571]], "relaxed_in": "r²SCAN+U (U = 1 eV on Cr)", "starting_structure": "a calculated one from the Materials Project"}, "ground_state": {"method": "r²SCAN+U", "program": "dft", "energy_above_hull_meV_per_atom": 32, "magnetic_order": "ferromagnetic", "kind_of_order_is_decided_in_this_method": false}, "notes_on_the_results": {"notes": ["Every transition is moved up by 1.30 eV, which makes the least direct gap 1.66 eV, as in HSE06. That is also its band gap, to within 0.02 eV.", "The transition across r²SCAN+U's least direct gap, at the zone-boundary point k = (0, 0.5, −0.5), is weak: its Kane energy 2|p|²/m is 0.03 eV, as a mean over polarisations. No transition at that point up to 3.0 eV higher has a mean Kane energy of 1 eV. But absorption is strong just above that gap, so the transition across the least direct gap doesn't describe the edge.", "Some polarisation reaches 1 per μm at 1.66 eV, and each has done so by 1.99 eV. But they don't all reach it at once until 2.23 eV.", "Up to 9 eV, the mean ε₂, smoothed by 0.1 eV, has a peak of 0.83 at 2.4 eV.", "Light of 589 nm lies above the direct gap, so the index there is the real part of a complex one, which we haven't tested and which can change fast with the wavelength. The mean index rises by 0.0236 from 656 to 486 nm, for an Abbe number of 42.5, which doesn't count, since the crystal absorbs at or near those wavelengths.", "Sunlight (AM1.5G) offers 24.3 mA/cm² above the band gap of 1.64 eV, of which a film 500 nm thick on a mirror, with no reflection at its front, absorbs 20.3. With only the radiative loss of a perfect absorber with that gap, a film's efficiency would be 25.1%. That is as uncertain as the absorption near the edge.", "The shift exceeds the gap that it corrects, so the strength of the absorption near the edge is uncertain. Where that absorption is strong, the index is uncertain too, even at long wavelengths. In a magnet one shift for all transitions is crude, and those within an ion's own shell, which colour many such crystals, are missing.", "The remaining notes are on the crystal's structure and ground state.", "The magnetic order is undecided, since the lowest states are too close to rank with confidence.", "In our tests on oxides of tetravalent or pentavalent Cr, so narrow a gap in r²SCAN with a U was typically a quarter of HSE06's. So it may be several times too narrow, though the only one that we could set against measurement was too wide."]}, "run_times": {"this_property": ["HSE06 single point with band energies (80 atoms, 8 k-points, bands at 5 k-points, spin-polarised): 7.1 min on 32 vCPUs (Intel Xeon).", "r²SCAN+U single point with independent-particle optics (80 atoms, 4×4×4 k-mesh, 524 bands, k·p interpolation between the k-points, spin-polarised): 9.8 min on 16 vCPUs (AMD EPYC).", "r²SCAN+U single point with independent-particle optics (80 atoms, 4×4×4 k-mesh, 1 k-point for the optics, 159 empty bands, spin-polarised): 19 min on 16 vCPUs (AMD EPYC).", "Together these used 12 vCPU-hours."]}}